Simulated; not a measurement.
{"formula": "BaPuTi2O6", "space_group": "P4/mmm", "property": "Bader charges", "method": {"name": "r²SCAN+U (U = 1 eV on Pu and 1.4 eV on Ti), with Bader's analysis of the density", "program": "our DFT code", "known_error": "In our tests on over 100 crystals, our DFT code's and VASP's mean charges of an element differed by 0.01 e in the median, and by about 0.3 e at most, in perchlorates, where our DFT code's match a calculation with all the electrons."}, "notes": ["Sites are numbered by element in the order of the structure's list, and are given only where an element's atoms differ by 0.05 e or more.", "A Bader charge is not an oxidation state: in a salt it's usually smaller, and in an alloy it also counts how the atoms share the space.", "Our own script averages the atoms' charges, and gives any maximum of the density on a bond between two like atoms of a non-metal or metalloid to those atoms.", "Electrons between the atoms, as in an electride, count as an atom's unless the density has a maximum there.", "The values leave out spin–orbit coupling.", "The remaining notes are on the crystal's structure and ground state.", "r²SCAN+U can choose the wrong magnetic order, or give one to a crystal that really has none."], "caution": "The crystal's structure or ground state is in some doubt; see the notes after the results.", "structure": {"cell": {"a": 3.968, "c": 7.871}, "sites": [["Ba", "1a", 0, 0, 0], ["Pu", "1b", 0, 0, 0.5], ["Ti", "2h", 0.5, 0.5, 0.2548], ["O", "1c", 0.5, 0.5, 0], ["O", "1d", 0.5, 0.5, 0.5], ["O", "4i", 0, 0.5, 0.2699]], "relaxed_in": "r²SCAN+U (U = 1 eV on Pu and 1.4 eV on Ti)", "starting_structure": "a calculated one from the Open Quantum Materials Database"}, "values": {"mean_charges_e": {"Ba": 1.55, "Pu": 2.08, "Ti": 2.24, "O": -1.35}, "charges_of_unlike_sites_e": {"O1": -1.38, "O2": -1.32, "O3": -1.35}, "mean_basin_volumes_Å3": {"Ba": 20.8, "Pu": 17.8, "Ti": 7.0, "O": 11.9}}, "ground_state": {"method": "r²SCAN+U", "program": "our DFT code", "energy_above_hull_meV_per_atom": 18, "magnetic_order": "ferromagnetic"}, "notes_on_the_results": {"notes": ["The remaining notes are on the crystal's structure and ground state.", "The ground state's moments on plutonium are the spins alone, without the orbital moments that spin–orbit coupling brings. The real moments on plutonium, and their order, may be quite different, or they may vanish.", "An order of the f orbitals strains the crystal by up to 0.5% and shifts atoms by up to 0.02 Å, which is averaged out in the structure that is given.", "The crystal comes out as a metal with its U, which suits insulators: a U favours moments, and an order of charges or orbitals that would open a gap can be missed.", "Spin–orbit coupling takes the ground state's density of states at the Fermi level from 0.34 to 0.25 per eV per atom."]}, "run_times": {"this_property": ["Our DFT code, r²SCAN+U single point with Bader charges (10 atoms, 896 k-points, spin-polarised): 78 s on 16 vCPUs (Intel Xeon)."]}}